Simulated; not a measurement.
{"formula": "Rh2Al5", "space_group": "P6_3/mmc", "property": "phonon spectrum", "method": {"name": "harmonic phonons by finite displacements in r²SCAN", "program": "The DFT code for the forces and phonopy 4.13 for the interpolation, with our own scripts for the force constants and sums", "known_error": "In our tests on crystals that r²SCAN makes metals without moments, the entropy at 298 K was typically 2% from the measured one and at worst 13% too low (13 crystals), the highest optical frequency at Γ, without any longitudinal shift, typically 4% and at worst 14% (14), and the zone's boundary wasn't tested."}, "notes": ["The force constants are from frozen waves at 4 distinct wavevectors, on a superlattice that is at least 15 Å across.", "The electrons are smeared by 0.15 eV, which weakens any anomaly that comes from the Fermi surface.", "The sums over the modes are given whether or not the crystal survives to each temperature, and leave out anharmonicity, thermal expansion and the electrons' part.", "The k-points can move a metal's low modes far: in our tests a denser mesh raised one by half in one metal, and made a large imaginary one real in another.", "An instability that the Fermi surface causes between the calculated wavevectors could be missed, as could a weak one to a uniform strain.", "The Debye temperature is that of a Debye spectrum with the same mean frequency, and can lie far from the usual one, which rests on the sound waves.", "The dispersion's lines are in the reciprocal axes of the conventional cell, and run from Γ up to the wave that doubles the primitive cell. A point with * is interpolated, which is least sure for the lowest branches, and can make a real mode imaginary."], "structure": {"cell": {"a": 7.898, "c": 7.837}, "sites": [["Rh", "2c", "1/3", "2/3", 0.25], ["Rh", "6h", 0.8702, 0.7404, 0.25], ["Al", "2a", 0, 0, 0], ["Al", "6h", 0.5282, 0.0564, 0.25], ["Al", "12k", 0.192, 0.384, 0.0596]], "relaxed_in": "r²SCAN", "starting_structure": "a calculated one from the Materials Project"}, "values": {"has_imaginary_modes": false, "highest_frequency_cm-1": 454, "optical_frequencies_at_gamma_cm-1": [115, 120, 120, 129, 134, 134, 134, 134, 138, 138, 143, 143, 151, 151, 153, 155, 155, 158, 167, 171, 171, 175, 176, 178, 179, 179, 181, 183, 183, 186, 186, 186, 200, 203, 203, 204, 206, 211, 211, 212, 212, 221, 226, 226, 233, 233, 242, 262, 262, 263, 265, 271, 271, 273, 287, 287, 294, 297, 303, 303, 319, 319, 331, 360, 360, 360, 360, 368, 373, 383, 386, 386, 394, 395, 420, 420, 420, 420, 425, 440, 440], "frequencies_at_zone_boundary_cm-1": {"M": [75, 90, 91, 97, 116, 119, 119, 125, 129, 135, 137, 138, 141, 142, 144, 146, 147, 148, 152, 152, 153, 159, 163, 164, 171, 173, 173, 175, 176, 179, 184, 186, 187, 198, 198, 200, 204, 206, 207, 208, 209, 216, 220, 221, 224, 229, 230, 230, 230, 231, 249, 250, 258, 263, 263, 276, 277, 287, 291, 293, 295, 300, 306, 319, 320, 327, 354, 362, 363, 367, 372, 374, 381, 384, 391, 392, 399, 413, 414, 416, 421, 426, 449, 454], "A": [80, 80, 80, 80, 122, 122, 135, 135, 139, 139, 139, 139, 141, 141, 141, 141, 150, 150, 150, 150, 152, 152, 171, 171, 171, 171, 175, 175, 180, 180, 185, 185, 185, 185, 194, 194, 204, 204, 205, 205, 205, 205, 222, 222, 222, 222, 240, 240, 250, 250, 250, 250, 258, 258, 281, 281, 281, 281, 283, 283, 310, 310, 310, 310, 320, 320, 358, 358, 358, 358, 379, 379, 381, 381, 405, 405, 405, 405, 414, 414, 431, 431, 431, 431], "L": [101, 101, 105, 105, 108, 108, 117, 117, 128, 128, 137, 137, 138, 138, 142, 142, 148, 148, 152, 152, 161, 161, 170, 170, 171, 171, 173, 173, 175, 175, 185, 185, 188, 188, 191, 191, 191, 191, 213, 213, 218, 218, 222, 222, 231, 231, 233, 233, 241, 241, 243, 243, 262, 262, 265, 265, 284, 284, 291, 291, 308, 308, 311, 311, 315, 315, 358, 358, 362, 362, 377, 377, 388, 388, 399, 399, 404, 404, 406, 406, 437, 437, 442, 442]}, "dispersion_cm-1": {"(ζ, 0, 0)": {"ζ = 0": [0, 0, 0, 115, 120, 120, 129, 134, 134, 134, 134, 138, 138, 143, 143, 151, 151, 153, 155, 155, 158, 167, 171, 171, 175, 176, 178, 179, 179, 181, 183, 183, 186, 186, 187, 200, 203, 203, 204, 206, 211, 211, 212, 212, 221, 226, 226, 233, 233, 242, 262, 262, 263, 265, 271, 271, 273, 287, 287, 294, 297, 303, 303, 319, 319, 331, 360, 360, 360, 360, 368, 373, 383, 386, 386, 394, 395, 419, 419, 420, 420, 425, 440, 440], "ζ = 1/4*": [44, 48, 78, 115, 118, 121, 122, 125, 125, 131, 138, 139, 140, 142, 142, 143, 146, 151, 153, 159, 162, 163, 164, 170, 172, 172, 176, 177, 179, 180, 183, 186, 192, 195, 195, 199, 204, 204, 205, 206, 209, 211, 211, 212, 221, 230, 230, 233, 236, 242, 244, 259, 260, 265, 267, 274, 275, 288, 291, 291, 296, 301, 304, 319, 322, 326, 356, 361, 361, 365, 372, 372, 382, 388, 389, 389, 397, 414, 416, 420, 420, 423, 445, 449], "ζ = 1/2": [75, 90, 91, 97, 116, 119, 119, 125, 129, 135, 137, 138, 141, 142, 144, 146, 147, 148, 152, 152, 153, 159, 163, 164, 171, 173, 173, 175, 176, 179, 184, 186, 187, 198, 198, 200, 204, 206, 207, 208, 209, 216, 220, 221, 224, 229, 230, 230, 230, 231, 249, 250, 258, 263, 263, 276, 277, 287, 291, 293, 295, 300, 306, 319, 320, 327, 354, 362, 363, 367, 372, 374, 381, 384, 391, 392, 399, 413, 414, 416, 421, 426, 449, 454]}, "(ζ, ζ, 0)": {"ζ = 0": [0, 0, 0, 115, 120, 120, 129, 134, 134, 134, 134, 138, 138, 143, 143, 151, 151, 153, 155, 155, 158, 167, 171, 171, 175, 176, 178, 179, 179, 181, 183, 183, 186, 186, 187, 200, 203, 203, 204, 206, 211, 211, 212, 212, 221, 226, 226, 233, 233, 242, 262, 262, 263, 265, 271, 271, 273, 287, 287, 294, 297, 303, 303, 319, 319, 331, 360, 360, 360, 360, 368, 373, 383, 386, 386, 394, 395, 419, 419, 420, 420, 425, 440, 440], "ζ = 1/3*": [94, 94, 97, 100, 101, 101, 126, 129, 129, 132, 137, 137, 138, 138, 147, 148, 149, 149, 157, 158, 158, 159, 160, 160, 166, 171, 171, 175, 175, 176, 179, 193, 193, 195, 195, 199, 200, 206, 206, 208, 217, 217, 220, 220, 222, 228, 231, 233, 233, 236, 236, 254, 254, 258, 272, 272, 282, 282, 287, 295, 300, 303, 303, 320, 322, 322, 352, 364, 369, 369, 370, 370, 382, 384, 384, 393, 408, 408, 410, 418, 424, 424, 452, 452], "ζ = 1/2": [75, 90, 91, 97, 116, 119, 119, 125, 129, 135, 137, 138, 141, 142, 144, 146, 147, 148, 152, 152, 153, 159, 163, 164, 171, 173, 173, 175, 176, 179, 184, 186, 187, 198, 198, 200, 204, 206, 207, 208, 209, 216, 220, 221, 224, 229, 230, 230, 230, 231, 249, 250, 258, 263, 263, 276, 277, 287, 291, 293, 295, 300, 306, 319, 320, 327, 354, 362, 363, 367, 372, 374, 381, 384, 391, 392, 399, 413, 414, 416, 421, 426, 449, 454]}, "(0, 0, ζ)": {"ζ = 0": [0, 0, 0, 115, 120, 120, 129, 134, 134, 134, 134, 138, 138, 143, 143, 151, 151, 153, 155, 155, 158, 167, 171, 171, 175, 176, 178, 179, 179, 181, 183, 183, 186, 186, 187, 200, 203, 203, 204, 206, 211, 211, 212, 212, 221, 226, 226, 233, 233, 242, 262, 262, 263, 265, 271, 271, 273, 287, 287, 294, 297, 303, 303, 319, 319, 331, 360, 360, 360, 360, 368, 373, 383, 386, 386, 394, 395, 419, 419, 420, 420, 425, 440, 440], "ζ = 1/4*": [43, 43, 76, 107, 107, 117, 127, 136, 136, 138, 138, 140, 140, 141, 141, 150, 150, 150, 154, 154, 156, 166, 172, 172, 173, 173, 176, 177, 177, 180, 180, 185, 191, 191, 192, 194, 199, 202, 202, 204, 206, 206, 219, 219, 224, 224, 229, 240, 240, 242, 258, 258, 261, 261, 276, 276, 276, 285, 285, 290, 305, 305, 305, 316, 316, 329, 359, 359, 359, 359, 372, 375, 382, 388, 393, 393, 404, 416, 416, 422, 423, 423, 437, 437], "ζ = 1/2": [80, 80, 80, 80, 122, 122, 135, 135, 139, 139, 139, 139, 141, 141, 141, 141, 150, 150, 150, 150, 152, 152, 171, 171, 171, 171, 175, 175, 180, 180, 185, 185, 185, 185, 194, 194, 204, 204, 205, 205, 205, 205, 222, 222, 222, 222, 240, 240, 250, 250, 250, 250, 258, 258, 281, 281, 281, 281, 283, 283, 310, 310, 310, 310, 320, 320, 358, 358, 358, 358, 379, 379, 381, 381, 405, 405, 405, 405, 414, 414, 431, 431, 431, 431]}}, "density_of_states": {"bin_width_cm-1": 25, "percent_of_modes": [0, 0, 1, 2, 6, 12, 10, 12, 9, 8, 6, 5, 6, 0, 6, 6, 5, 4, 0]}, "mean_frequency_cm-1": 240, "mean_frequency_by_element_cm-1": {"Rh": 166, "Al": 269}, "debye_temperature_of_the_mean_frequency_K": 460, "widest_gap_cm-1": 21, "branch_groups": [{"branches": 66, "range_cm-1": [0, 331], "kinetic_energy_percent": {"Al": 65, "Rh": 35}}, {"branches": 18, "range_cm-1": [352, 454], "kinetic_energy_percent": {"Al": 95}}], "zero_point_energy_meV_per_atom": 44.6, "vibrational_free_energy_meV_per_atom": {"50 K": 44, "100 K": 43, "200 K": 31, "298 K": 9, "600 K": -97, "1000 K": -297}, "vibrational_entropy_J_per_K_mol_atoms": {"50 K": 1.2, "100 K": 6.0, "200 K": 16.8, "298 K": 25.1, "600 K": 41.4, "1000 K": 53.9}, "isochoric_heat_capacity_J_per_K_mol_atoms": {"50 K": 3.4, "100 K": 11.3, "200 K": 19.3, "298 K": 22.0, "600 K": 24.2, "1000 K": 24.7}, "isochoric_specific_heat_at_298_K_J_per_g_K": 0.453, "mean_on_site_force_constant_N_per_m": {"Rh": 190, "Al": 130}, "rms_displacement_along_one_axis_at_298_K_Å": {"Rh": 0.062, "Al": 0.082}, "rms_displacement_along_one_axis_at_0_K_Å": {"Rh": 0.033, "Al": 0.052}, "rms_displacement_by_axis_at_298_K_Å": {"Rh": {"c": 0.06, "perpendicular to c": 0.063}, "Al": {"c": 0.088, "perpendicular to c": 0.079}}}, "ground_state": {"method": "r²SCAN", "program": "dft", "energy_above_hull_meV_per_atom": 0, "magnetic_order": "none"}, "notes_on_the_results": {"notes": ["The zone's boundary is listed only where a wave doubles the cell. The softest mode there has 68% of its kinetic energy on Rh and 32% on Al, and moves the atoms mostly perpendicular to c."]}, "run_times": {"this_property": ["r²SCAN single point, 44 runs: from 8 s (28 atoms, 6×6×6 k-mesh) to 9.0 min (56 atoms, 108 k-points) on 16 vCPUs, summing to 99 min.", "phonopy, phonon spectrum and thermal properties from given force constants (28 atoms): 2 s on 4 vCPUs (AMD EPYC).", "phonopy, phonon density of states from given force constants (28 atoms): 2 s on 4 vCPUs (AMD EPYC).", "phonopy, phonon dispersion from given force constants (28 atoms): 2 s on 4 vCPUs (AMD EPYC).", "Together these used 26 vCPU-hours."]}}